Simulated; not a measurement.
{"formula": "Cs2PdSe8", "space_group": "I4_1/acd", "property": "relaxed structure and ground state", "method": {"name": "PBE0", "program": "dft", "in_general": "The crystal is relaxed with density functional theory in a plane-wave PAW code, using PBE0, a hybrid functional with a quarter of exact exchange, with spin. DFT starts from a learned potential's guess (PET-MAD or PET-OMat) where that lies near the starting structure, and from the starting structure too where the guess goes far. A few collinear magnetic orders are tried wherever a moment survives, and the relaxation keeps the starting symmetry unless such an order lowers it. All this is at 0 K, for perfectly ordered crystals, without zero-point energy, spin–orbit coupling, a Hubbard U or long-range dispersion forces. Here r²SCAN relaxes each crystal first and searches its magnetic orders. PBE0 then relaxes it again on a coarser k-mesh, and its energy is corrected to the usual mesh by the change that r²SCAN shows between the two. In HSE06, where we tested it, that leaves an error of about 2 meV per atom in an insulator, and up to 20 in a metal. Where both functionals give a crystal no moments and a gap of over 0.15 eV, and r²SCAN shows that the coarser mesh displaces its structure, that is corrected in the same way.", "caveats": ["Here k is in the reciprocal axes of the conventional cell. PBE0 is meant for wide gaps. In our tests, those that it put under 5 eV were 0.5 eV too wide on average, though ZnO's and AgCl's were a little too narrow."]}, "structure": {"origin_choice": 2, "cell": {"a": 15.251, "c": 13.407}, "sites": [["Cs", "16f", 0.1169, 0.3669, 0.125], ["Pd", "8a", 0, 0.25, 0.375], ["Se", "32g", 0.0321, 0.0928, 0.8804], ["Se", "32g", 0.0882, 0.0048, 0.3378]], "relaxed_in": "PBE0", "starting_structure": "a calculated one from the Materials Project", "before_relaxation": {"space_group": "I4_1/acd", "origin_choice": 2, "cell": {"a": 15.221, "c": 13.165}, "sites": [["Cs", "16f", 0.1156, 0.3656, 0.125], ["Pd", "8a", 0, 0.25, 0.375], ["Se", "32g", 0.0289, 0.0917, 0.8841], ["Se", "32g", 0.0928, 0.0047, 0.3404]]}}, "values": {"volume_Å3_per_atom": 35.43, "density_g_per_cm3": 4.28, "formation_energy_eV_per_atom": -0.596, "band_gap_eV": 2.92, "least_direct_gap_eV": 2.92, "magnetic_order": "none"}, "notes_on_the_results": {"notes": ["Relaxed Cs₂PdSe₈: space group I4_1/acd, 44 atoms in the primitive cell, 35.43 Å³ per atom, 4.28 g/cm³", "Neighbours: Cs has 10 Se at 3.68 to 4.34 Å and 2 Pd at 4.19 Å [2 more Se at 4.66 Å]. Pd has 4 Se at 2.45 Å [PdSe₄ square]. Se1 has 1 Se at 2.34 Å, 1 Pd at 2.45 Å (Se–Se–Pd 113°) and 3 Cs (1 at 3.68, 1 at 3.71 and 1 at 4.04 Å). Se2 has 2 Se at 2.34 and 2.36 Å (106° apart) and 2 Cs at 3.80 and 4.34 Å.", "Formation energy: −0.596 eV per atom, from bcc Cs (space group Im-3m), fcc Pd (space group Fm-3m, ferromagnetic in the lowest state that our search found in PBE0, unlike the real metal) and trigonal Se (space group P3_121).", "Magnetism: no moments.", "r²SCAN had relaxed the crystal to 34.61 Å³ per atom.", "Band gap (PBE0): 2.92 eV, direct, at the zone-boundary point k = (1, 0, 0). On this structure r²SCAN's gap is 1.55 eV, and direct. Here k is in the reciprocal axes of the conventional cell. PBE0 is meant for wide gaps. In our tests, those that it put under 5 eV were 0.5 eV too wide on average, though ZnO's and AgCl's were a little too narrow."]}, "run_times": {"this_calculation": ["The learned potential PET-MAD, first guess at the structure, which DFT may not use (44 atoms): 11 s on 4 vCPUs (Intel Xeon).", "r²SCAN single point, 3 runs (44 atoms): from 23 s (3×3×3 k-mesh) to 33 s (2×2×2 k-mesh, spin-polarised) on 16 vCPUs, summing to 80 s.", "r²SCAN single point (44 atoms, 4 k-points): 23 s on 4 vCPUs (AMD EPYC).", "r²SCAN relaxation (44 atoms, 2×2×2 k-mesh, 5 steps): 56 s on 16 vCPUs (Intel Xeon).", "PBE0 relaxation (44 atoms, 4 k-points, 7 steps): 2.8 min on 32 vCPUs (AMD EPYC).", "r²SCAN single point with band energies, 2 runs (44 atoms, 2×2×2 k-mesh): 20 s (bands at 3 k-points) and 29 s (bands at 10 k-points) on 16 vCPUs (Intel Xeon).", "PBE0 single point (44 atoms, 4 k-points): 41 s on 32 vCPUs (AMD EPYC).", "Together these used 2.7 vCPU-hours."]}}